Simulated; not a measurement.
{"formula": "Ni2Rh3Ir", "space_group": "P4/mmm", "property": "Mössbauer parameters", "of": {"nucleus": "193Ir"}, "method": {"name": "r²SCAN", "program": "dft", "known_error": "These runs use the DFT code's usual PAW data, as the ground state did."}, "notes": ["The hyperfine field rests on the calculated magnetic order, leaves out its orbital and dipolar parts, which can be as large, and isn't given as a value. It has hardly been tested at this nucleus, and may be several times off.", "Spin–orbit coupling is left out, which can move the gradients at and beside Ir. In our tests it moved some heavy elements' by next to nothing, and Bi's in Bi₂Se₃ by over half.", "The gradients are those of the magnetic state, whose order, uneven filling of the orbitals or slight distortion can give a site a gradient or an asymmetry that the structure's symmetry forbids.", "The remaining notes are on the crystal's structure and ground state.", "The magnetic orders were compared without spin–orbit coupling, which is strong on Rh, and can change which is lowest.", "r²SCAN can give a metal moments that are too large, or that the real one lacks, and can choose the wrong order."], "caution": "Some of these results are doubtful; see the notes after them.", "structure": {"cell": {"a": 2.669, "c": 10.897}, "sites": [["Ni", "2g", 0, 0, 0.1609], ["Rh", "1c", 0.5, 0.5, 0], ["Rh", "2h", 0.5, 0.5, 0.3262], ["Ir", "1b", 0, 0, 0.5]], "relaxed_in": "r²SCAN", "starting_structure": "a calculated one from the Alexandria database"}, "values": {"sites": {"Ir": {"isomer_shift_mm_per_s": 0.67, "quadrupole_splitting_mm_per_s": -0.05, "contact_hyperfine_field_T": null}}}, "ground_state": {"method": "r²SCAN", "program": "dft", "energy_above_hull_meV_per_atom": 41, "magnetic_order": "antiferromagnetic", "kind_of_order_is_decided_in_this_method": false}, "notes_on_the_results": {"notes": ["The parameters are for atoms at rest. Velocities are for the γ ray of 73 keV. The splitting has the sign of eQVzz, for the ground level's tabulated quadrupole moment Q of +751 mb (Stone, IAEA, INDC(NDS)-0833, 2021).", "At Ir, a coarser mesh of k-points changes the quadrupole splitting by 0.02 mm/s.", "So its gradient, in 10²¹ V/m², isn't given as a value: Vzz = −0.30 along c and η = 0.", "At Ir the calculation gives a contact hyperfine field of zero.", "By Löwdin's projections in the DFT code, Ir's d orbitals hold 7.82 electrons, and dxy + dx²−y² − (dxz + dyz)/2 − dz² is −0.02, with z along the axis of Vzz. These counts move charge from anions to cations, so they compare only between sites with like neighbours, and to about 0.03 electron. A positive imbalance makes Vzz more positive, but uneven p orbitals, which aren't counted, often outweigh it.", "The isomer shift is against Ir metal, from the density at the nucleus by a straight line that is fitted to the measured shifts of 7 sites. So few sites make the known error itself unsure, and five of them are complex ions, which we calculated in salts of our own choice.", "The remaining notes are on the crystal's structure and ground state.", "The magnetic order is undecided, since the lowest states are too close to rank with confidence."]}, "run_times": {"this_property": ["r²SCAN single point with electric field gradients (12 atoms, 1,156 k-points, spin-polarised): 2.4 min on 16 vCPUs (Intel Xeon).", "r²SCAN single point with electric field gradients on a coarser k-mesh as a check (12 atoms, 676 k-points, spin-polarised): 3.5 min on 4 vCPUs (Intel Xeon).", "r²SCAN single point (12 atoms, 648 k-points, spin-polarised): 36 s on 16 vCPUs (AMD EPYC).", "Together these used 62 vCPU-minutes."]}}